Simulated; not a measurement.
{"material": "5 layers of H-MoTe₂, stacked as AbA BcB AbA BcB CaC", "series": ["5 layers of H-MoTe₂: the stacking changes"], "method": "Plane-wave PAW DFT in VASP, with static nuclei and a dipole correction, for a free-standing stack. It's relaxed in r²SCAN+rVV10 at 380 eV and 12×12 k-points, and again in each of rev-vdW-DF2, optB86b-vdW and LDA, on that method's own lattice. The lattice is the lone layer's. HSE06-D3(BJ) gives single points on the r²SCAN+rVV10 structures, at 350 eV and 6×6 k-points. Levels are generalised Kohn–Sham ones, on the mesh and the lines of symmetry, or for HSE06 on its mesh and at the main method's edges and valleys. Spin–orbit coupling is left out unless it's named, and starts with spin were tried in r²SCAN+rVV10. Each layer's type of structure is assumed, and it may never have been made in that form. The stacking is chosen, and keeps its threefold symmetry. It needn't be the lowest. The FFT grids are set by hand, so that compared runs share them, and VASP warns wherever one is under its accurate size.", "definitions": "A stacking's letters are its planes' sites from the bottom, with capitals for the anions and a space between layers. Two layers are parallel if the sites run the same way from the first plane of each to its second. The binding energy is against the layers alone on the same lattice, per area of one interface, and a spacing is between the facing planes of atoms. The potential's step is the electrostatic potential in the vacuum above less that below, and so is positive where the dipole points up. An electron's vacuum level is that much higher below than above. The polarisation is the dipole per area, which is ε₀ times the step. The moved electrons are those that cross the middle of a gap as the layers are put together.", "known_errors": ["Against measurements, r²SCAN+rVV10's mean absolute error, as a share of their mean, is 16% for the steps of BN's and four dichalcogenides' parallel stacks of 2 to 6 layers (chiefly Wang et al., arXiv:2108.07659, and Cao et al., arXiv:2407.20303; 14 values, mostly too low; 18% in changes between like cases, with 13 of 16 the right way; mark met); 0.3% for hexagonal layers' lattice constants, against their bulk crystals' (11 values, mostly too high; 2.2% in changes between like cases, with 53 of 53 the right way; mark met); 1.6% for the distances between layers' middles, against their bulk crystals' (13 values, mostly too high; 3.4% in changes between like cases, with 67 of 67 the right way; mark met). The marks are our own, and were set beforehand.", "r²SCAN+rVV10's steps are 10% off measured ones in bilayers and 20% in thicker stacks, for BN and dichalcogenides. It puts MoS₂'s above those of WS₂, MoSe₂ and WSe₂, where the one study of all four puts it lowest.", "The LDA has no long-range dispersion. Its binding energies in an early sample of bilayers differ from r²SCAN+rVV10's by 34% (144 cases, mostly below, and 50% at worst).", "Band edges and gaps weren't checked against measurements. These methods' gaps, HSE06's included, are usually under a free layer's quasiparticle gap."], "layers": [{"layer": "H-MoTe₂", "structure": "trigonal prismatic (H)", "r²SCAN+rVV10": {"own_lattice_constant_A": 3.536, "strain_percent": 0.0, "size_of_its_own_step_V": 0.0}}], "each_layer_against_the_one_below": ["parallel", "parallel", "parallel", "parallel"], "lattice_constant_A": {"r²SCAN+rVV10": 3.536, "LDA": 3.465}, "spacings_from_the_bottom_A": {"r²SCAN+rVV10": [3.565, 3.56, 3.558, 3.565], "LDA": [3.33, 3.342, 3.343, 3.331]}, "potential's_step_mV": {"r²SCAN+rVV10": -105.8, "LDA": -139.8, "HSE06-D3(BJ)": -105.8}, "methods_agree_on_its_sign": "yes", "polarisation_pC_per_m": {"r²SCAN+rVV10": -0.937, "LDA": -1.238, "HSE06-D3(BJ)": -0.937}, "rise_of_the_mean_potential_at_the_atoms_from_each_layer_to_the_next_mV": {"r²SCAN+rVV10": [-42.1, 48.3, -51.6, -57.7], "LDA": [-48.9, 58.6, -64.9, -79.7], "HSE06": [-41.3, 49.2, -51.9, -59.7]}, "electrons_moved_up_across_each_gap_1e12_per_cm2": {"r²SCAN+rVV10": [1.44, -1.59, 1.6, 1.64]}, "gap_eV": {"r²SCAN+rVV10": 0.995, "LDA": 0.757, "HSE06": 1.328}, "valence_and_conduction_edges_against_the_vacuum_above_eV": {"r²SCAN+rVV10": [-5.053, -4.058], "LDA": [-5.073, -4.316], "HSE06": [-5.204, -3.876]}, "their_places": {"r²SCAN+rVV10": ["Γ, with 2%, 14%, 28%, 40% and 15% on the layers from the bottom", "0.60 of the way from Γ to K, with 11%, 24%, 40%, 20% and 4% on the layers from the bottom"], "HSE06": ["Γ, with 3%, 16%, 29%, 38% and 14% on the layers from the bottom", "0.60 of the way from Γ to K, with 11%, 24%, 40%, 20% and 4% on the layers from the bottom"]}, "r²SCAN+rVV10_structure": {"cell_A": [[3.0624, -1.7681, 0.0], [3.0624, 1.7681, 0.0], [0.0, 0.0, 45.0]], "fractional_positions": {"Te": "0.0000 0.0000 0.1419; 0.0000 0.0000 0.2218; 0.3333 0.3333 0.3010; 0.3333 0.3333 0.3809; 0.0000 0.0000 0.4600; 0.0000 0.0000 0.5400; 0.3333 0.3333 0.6190; 0.3333 0.3333 0.6990; 0.6667 0.6667 0.7782; 0.6667 0.6667 0.8581", "Mo": "0.3333 0.3333 0.1818; 0.6667 0.6667 0.3410; 0.3333 0.3333 0.5000; 0.6667 0.6667 0.6590; 0.0000 0.0000 0.8182"}}, "run_times": ["r²SCAN+rVV10 relaxation in VASP, 3 runs (3 atoms): 48 to 163 s each on 8 vCPUs (AMD EPYC, Intel Xeon).", "r²SCAN+rVV10 relaxation in VASP (15 atoms): 858 s on 16 vCPUs (Intel Xeon).", "r²SCAN+rVV10 single point and bands in VASP (15 atoms): 342 s on 32 vCPUs (AMD EPYC).", "rev-vdW-DF2 relaxation in VASP, 2 runs (3 atoms): 57 to 74 s each on 8 vCPUs (AMD EPYC).", "rev-vdW-DF2 relaxation in VASP (15 atoms): 464 s on 16 vCPUs (AMD EPYC).", "rev-vdW-DF2 single point and bands in VASP (15 atoms): 305 s on 16 vCPUs (AMD EPYC).", "rev-vdW-DF2 single point and bands with spin–orbit coupling in VASP (15 atoms): 1,352 s on 32 vCPUs (AMD EPYC).", "optB86b-vdW relaxation in VASP, 2 runs (3 atoms): 52 to 81 s each on 8 vCPUs (AMD EPYC).", "optB86b-vdW relaxation in VASP (15 atoms): 426 s on 16 vCPUs (AMD EPYC).", "optB86b-vdW single point and bands in VASP (15 atoms): 208 s on 16 vCPUs (AMD EPYC).", "LDA relaxation in VASP, 2 runs (3 atoms): 38 to 40 s each on 8 vCPUs (AMD EPYC).", "LDA relaxation in VASP (15 atoms): 437 s on 16 vCPUs (AMD EPYC).", "LDA single point and bands in VASP (15 atoms): 286 s on 16 vCPUs (AMD EPYC).", "r²SCAN+rVV10 single points with spin in VASP (15 atoms): 1,441 s on 16 vCPUs (Intel Xeon).", "r²SCAN+rVV10 single points of the layers, together and alone, in VASP (15 atoms): 419 s on 16 vCPUs (AMD EPYC).", "HSE06-D3(BJ) single point in VASP (15 atoms): 1,972 s on 32 vCPUs (AMD EPYC)."]}